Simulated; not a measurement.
{"formula": "Hf7ZrO16", "space_group": "P-1", "property": "elastic stiffness", "method": {"name": "r²SCAN, from the stresses under strains of about 1% with the atoms relaxed, at 0 K", "program": "dft", "known_error": "In our tests of r²SCAN on semiconductors and insulators without moments, the bulk modulus was typically 6% from the measured one (167 crystals), and the shear modulus 4%, mostly too high (57)."}, "notes": ["The constants are the independent ones, in Voigt's notation, with x along a and y in the plane of a and b.", "The first three moduli are a polycrystal's, as Hill's means of Reuss's and Voigt's bounds, and they give the sound speeds and the Debye temperature. The hydrostatic bulk modulus is a single crystal's, in the limit of zero pressure. The minimum conductivity is Cahill's estimate of what vibrations alone would carry in the same solid fully disordered, at high temperature, and isn't the crystal's.", "An elastically stable crystal can still have unstable vibrations.", "The values leave out spin–orbit coupling.", "The remaining notes are on the crystal's structure and ground state.", "The gap in r²SCAN is typically 20 to 30% too narrow, by our tests."], "values": {"bulk_modulus_GPa": 204, "shear_modulus_GPa": 102, "young_modulus_GPa": 262, "poisson_ratio": 0.29, "elastically_stable": true, "elastic_constants_GPa": {"C11": 367, "C12": 171, "C13": 139, "C22": 388, "C23": 157, "C33": 246, "C44": 126, "C55": 121, "C66": 107, "C14": -0.7, "C15": -32.2, "C16": 18.3, "C24": 24.2, "C25": -0.9, "C26": 22.6, "C34": 2.5, "C35": -4.9, "C36": 34.8, "C45": 8.8, "C46": -14.6, "C56": 11.1}, "density_g_per_cm3": 9.55, "hydrostatic_bulk_modulus_GPa": 193, "bulk_modulus_bounds_GPa": [193, 215], "shear_modulus_bounds_GPa": [97.1, 107], "universal_anisotropy_index": 0.6, "bulk_over_shear_modulus": 2.0, "young_moduli_along_x_y_z_GPa": [257, 259, 160], "linear_compressibilities_along_x_y_z_per_TPa": [1.3, 0.91, 2.98], "longitudinal_sound_speed_km_per_s": 5.96, "transverse_sound_speed_km_per_s": 3.27, "mean_sound_speed_km_per_s": 3.64, "debye_temperature_K": 479, "minimum_lattice_thermal_conductivity_W_per_m_K": 1.4}, "structure": {"cell": {"a": 8.501, "b": 8.502, "c": 9.49, "alpha": 110.88, "beta": 108.04, "gamma": 104.81}, "sites": [["Hf", "2i", 0.1248, 0.1172, 0.284], ["Hf", "2i", 0.1249, 0.6171, 0.784], ["Hf", "2i", 0.1667, 0.4087, 0.0337], ["Hf", "2i", 0.166, 0.9085, 0.5341], ["Hf", "2i", 0.3331, 0.091, 0.9659], ["Hf", "2i", 0.3327, 0.59, 0.4655], ["Hf", "2i", 0.375, 0.3833, 0.7161], ["Zr", "2i", 0.3758, 0.8832, 0.2169], ["O", "2i", 0.0886, 0.1317, 0.887], ["O", "2i", 0.0887, 0.6315, 0.387], ["O", "2i", 0.1094, 0.6458, 0.0139], ["O", "2i", 0.1103, 0.1475, 0.5154], ["O", "2i", 0.1317, 0.345, 0.2349], ["O", "2i", 0.1318, 0.8452, 0.7348], ["O", "2i", 0.2442, 0.9525, 0.3635], ["O", "2i", 0.2447, 0.4518, 0.8629], ["O", "2i", 0.2551, 0.0494, 0.1371], ["O", "2i", 0.2552, 0.5479, 0.637], ["O", "2i", 0.3667, 0.1546, 0.7648], ["O", "2i", 0.3678, 0.6529, 0.2649], ["O", "2i", 0.3896, 0.3528, 0.4847], ["O", "2i", 0.3895, 0.8528, 0.9837], ["O", "2i", 0.4098, 0.8668, 0.612], ["O", "2i", 0.4113, 0.368, 0.1122]], "relaxed_in": "r²SCAN", "starting_structure": "an ordered model of a disordered alloy, made by putting other elements into a structure from the Materials Project or the Crystallography Open Database and relaxing it with the learned potential PET-OMat"}, "ground_state": {"method": "r²SCAN", "program": "dft", "energy_above_hull_meV_per_atom": 0, "magnetic_order": "none"}, "run_times": {"this_property": ["r²SCAN relaxation in a fixed cell for the elastic constants, 13 runs (48 atoms, 36 k-points): from 29 s (1 step) to 84 s (5 steps) on 16 vCPUs (AMD EPYC), summing to 15 min."]}}